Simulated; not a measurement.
{"formula": "Y8GeSi3Se4", "space_group": "R-3m", "property": "electric field gradients and quadrupole couplings", "method": {"name": "r²SCAN", "program": "dft", "known_error": "In our tests on 74 crystals, 83 quadrupole couplings of various elements lay typically 10% from the measured ones, and within 25% four times in five, though small ones can be far off."}, "caution": "Some of these results are doubtful; see the notes after them.", "structure": {"cell": {"a": 8.237, "c": 20.402}, "sites": [["Y", "6c", 0, 0, 0.2551], ["Y", "18h", 0.1664, 0.8336, 0.5884], ["Ge", "3a", 0, 0, 0], ["Si", "9e", 0.5, 0, 0], ["Se", "3b", 0, 0, 0.5], ["Se", "9d", 0.5, 0, 0.5]], "relaxed_in": "r²SCAN", "starting_structure": "a calculated one from the Alexandria database"}, "values": {"sites": null}, "ground_state": {"method": "r²SCAN", "program": "dft", "energy_above_hull_meV_per_atom": 25, "magnetic_order": "none"}, "notes_on_the_results": {"notes": ["The gradients are for atoms at rest. Vzz is the tensor's principal value of largest size, in 10²¹ V/m², and η its asymmetry. C_Q is the size of eQVzz/h, for ⁷³Ge, which has spin 9/2 and Q = −196 mb (Stone, IAEA, INDC(NDS)-0833, 2021). A site's number counts its element's sites in the structure's order. None is given as a value, since a gradient at Ge didn't settle.", "The gradient at Ge didn't settle, since its Vzz of about −0.65 changes by 0.18 on a coarser mesh of k-points.", "Vzz at other sites: Y1 +0.70, Y2 +0.70, Si −0.18 (with η = 0.94, so of unsure sign), Se1 −2.17, Se2 −2.24. Vzz at Si is unsure, since it changes much with the k-points.", "At another element's site that isn't called unsure, a coarser mesh of k-points may change the gradient by up to a quarter, or by 0.04 × 10²¹ V/m² where it is small."]}, "run_times": {"this_property": ["r²SCAN single point with electric field gradients, 2 runs (16 atoms): 12 s (6×6×6 k-mesh) and 17 s (8×8×8 k-mesh) on 16 vCPUs (AMD EPYC)."]}}